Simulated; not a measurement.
{"formula": "TlEu(CO3)2", "space_group": "C2/c", "property": "electric field gradients and quadrupole couplings", "method": {"name": "r²SCAN", "program": "dft", "known_error": "In our tests on 74 crystals, none a known magnet or with a U, 83 quadrupole couplings lay typically 10% from the measured ones, but small ones can be far off, and in four salts with nearly degenerate d orbitals Fe's Mössbauer splittings were mostly 1.6 to 3 times too large."}, "notes": ["The gradients are for atoms at rest. Vzz is the tensor's principal value of largest size. A coupling is the size of eQVzz/h, for the isotope's tabulated quadrupole moment Q (Stone, IAEA, INDC(NDS)-0833, 2021). A site's number counts its element's sites in the structure's order.", "Spin–orbit coupling is left out, which can move the gradients at and beside Tl and Eu. In our tests it moved some heavy elements' by next to nothing, and Bi's in Bi₂Se₃ by over half.", "We haven't compared a gradient at Tl with measurement, so the known error doesn't cover it.", "The gradients are those of the magnetic state, whose order, uneven filling of the orbitals or slight distortion can give a site a gradient or an asymmetry that the structure's symmetry forbids. Where it makes a site's atoms differ, the largest is given. An NQR line leaves out the hyperfine field of that order, which would split it.", "The remaining notes are on the crystal's structure and ground state.", "r²SCAN puts Eu's filled 4f levels too high, which narrows the gap of a compound of divalent Eu or closes it, and its volume can be 5% too small. It also binds trivalent Eu too weakly, by about 0.6 eV for each Eu atom beyond its usual error, in our test against measurement.", "Beside the open 4f shell of trivalent Ce, Eu or Yb, the gap in r²SCAN usually opens at the 4f levels, and was 4 to 8 times too narrow in our tests on five oxides.", "r²SCAN can choose the wrong magnetic order, or give one to a crystal that really has none."], "caution": "Some of these results are doubtful; see the notes after them.", "structure": {"cell": {"a": 8.921, "b": 9.531, "c": 7.111, "beta": 111.7}, "sites": [["Tl", "4e", 0, 0.1153, 0.25], ["Eu", "4e", 0, 0.5996, 0.25], ["C", "8f", 0.2315, 0.3825, 0.2562], ["O", "8f", 0.0888, 0.3858, 0.1113], ["O", "8f", 0.1712, 0.2166, 0.7295], ["O", "8f", 0.2361, 0.0157, 0.6167]], "relaxed_in": "r²SCAN", "starting_structure": "a guess, made by putting other elements into another crystal's structure, and relaxing or resizing it with learned potentials"}, "values": {"sites": {"Tl": {"Vzz_1e21_V_per_m2": -4.17, "asymmetry": 0.94}, "Eu": {"Vzz_1e21_V_per_m2": null}, "C": {"Vzz_1e21_V_per_m2": 2.84, "asymmetry": 0.25}, "O1": {"Vzz_1e21_V_per_m2": 11.7, "asymmetry": 0.56, "Vzz_axis": "towards a neighbouring C", "isotope": "17O", "quadrupole_coupling_size_MHz": 7.25, "highest_NQR_line_MHz": 2.06}, "O2": {"Vzz_1e21_V_per_m2": -11.9, "asymmetry": 0.94, "Vzz_axis": "at 89° to its shortest bond (to C)", "isotope": "17O", "quadrupole_coupling_size_MHz": 7.36, "highest_NQR_line_MHz": 1.97}, "O3": {"Vzz_1e21_V_per_m2": 10.5, "asymmetry": 0.89, "Vzz_axis": "towards a neighbouring C", "isotope": "17O", "quadrupole_coupling_size_MHz": 6.53, "highest_NQR_line_MHz": 1.76}}}, "ground_state": {"method": "r²SCAN", "program": "dft", "energy_above_hull_meV_per_atom": 0, "magnetic_order": "ferromagnetic"}, "notes_on_the_results": {"notes": ["In 10²¹ V/m², Vzz comes out as +7.84 (asymmetry 0.42) at Eu. That isn't given as a value, since the f shell isn't half full, and this calculation can't be relied on for which of its orbitals are filled.", "By Löwdin's projections, O1's p orbital along the axis of Vzz holds 1.42 electrons, and the two across it 1.71 each on average; O2's p orbital along the axis of Vzz holds 1.79 electrons, and the two across it 1.52 each on average; O3's p orbital along the axis of Vzz holds 1.43 electrons, and the two across it 1.69 each on average. These counts move charge from anions to cations, so they compare only between sites with like neighbours, and to about 0.03 electron. In our tests such counts followed large changes of a gradient, but not always those of about 10%.", "Where the asymmetry is near 1, Vzz's sign and axis say little.", "The remaining notes are on the crystal's structure and ground state.", "Its Eu has a moment of about 6 μB, which marks it as trivalent, or nearly so. The real trivalent ion has no moment in its ground state, since its orbital moment, which is left out here, cancels its spin. r²SCAN also puts its one empty majority-spin 4f level at or just above the Fermi level, which closes any real gap or makes it far too narrow."]}, "run_times": {"this_property": ["r²SCAN single point with electric field gradients (20 atoms, 192 k-points, spin-polarised): 72 s on 16 vCPUs (Intel Xeon).", "r²SCAN single point (20 atoms, 192 k-points, spin-polarised): 75 s on 16 vCPUs (Intel Xeon).", "Together these used 39 vCPU-minutes."]}}